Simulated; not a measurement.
{"formula": "Y3Rh5Ga2", "space_group": "P4/mbm", "property": "Bader charges", "method": {"name": "r²SCAN, with Bader's analysis of the density", "program": "our DFT code", "known_error": "In our tests on over 100 crystals, our DFT code's and VASP's mean charges of an element differed by 0.01 e in the median, and by about 0.3 e at most, in perchlorates, where our DFT code's match a calculation with all the electrons."}, "notes": ["Sites are numbered by element in the order of the structure's list, and are given only where an element's atoms differ by 0.05 e or more.", "A Bader charge is not an oxidation state: in a salt it's usually smaller, and in an alloy it also counts how the atoms share the space.", "Our own script averages the atoms' charges, and gives any maximum of the density on a bond between two like atoms of a non-metal or metalloid to those atoms.", "Electrons between the atoms, as in an electride, count as an atom's unless the density has a maximum there."], "structure": {"cell": {"a": 9.98, "c": 3.578}, "sites": [["Y", "2a", 0, 0, 0], ["Y", "4g", 0.1732, 0.6732, 0], ["Rh", "2c", 0, 0.5, 0.5], ["Rh", "8j", 0.071, 0.2145, 0.5], ["Ga", "4g", 0.3773, 0.8773, 0]], "relaxed_in": "r²SCAN", "starting_structure": "a calculated one from the Alexandria database"}, "values": {"mean_charges_e": {"Y": 1.69, "Rh": -1.11, "Ga": 0.25}, "charges_of_unlike_sites_e": {"Y1": 1.6, "Y2": 1.73, "Rh1": -0.94, "Rh2": -1.16}, "mean_basin_volumes_Å3": {"Y": 14.6, "Rh": 21.9, "Ga": 12.4}}, "ground_state": {"method": "r²SCAN", "program": "our DFT code", "energy_above_hull_meV_per_atom": 31, "magnetic_order": "none"}, "run_times": {"this_property": ["Our DFT code, r²SCAN single point with Bader charges (20 atoms, 252 k-points): 33 s on 16 vCPUs (Intel Xeon)."]}}